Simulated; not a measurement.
{"formula": "SrPd5Sb2", "space_group": "Immm", "property": "Bader charges", "method": {"name": "r²SCAN, with Bader's analysis of the density", "program": "our DFT code", "known_error": "In our tests on over 100 crystals, our DFT code's and VASP's mean charges of an element differed by 0.01 e in the median, and by about 0.3 e at most, in perchlorates, where our DFT code's match a calculation with all the electrons."}, "notes": ["Sites are numbered by element in the order of the structure's list, and are given only where an element's atoms differ by 0.05 e or more.", "A Bader charge is not an oxidation state: in a salt it's usually smaller, and in an alloy it also counts how the atoms share the space.", "Our own script averages the atoms' charges, and gives any maximum of the density on a bond between two like atoms of a non-metal or metalloid to those atoms.", "Electrons between the atoms, as in an electride, count as an atom's unless the density has a maximum there.", "The values leave out spin–orbit coupling."], "values": {"mean_charges_e": {"Sr": 1.44, "Pd": -0.39, "Sb": 0.26}, "charges_of_unlike_sites_e": {"Pd1": -0.31, "Pd2": -0.41}, "mean_basin_volumes_Å3": {"Sr": 19.1, "Pd": 19.9, "Sb": 21.4}}, "structure": {"cell": {"a": 4.182, "b": 7.343, "c": 10.516}, "sites": [["Sr", "2a", 0, 0, 0], ["Pd", "2d", 0.5, 0, 0.5], ["Pd", "8l", 0, 0.1885, 0.3611], ["Sb", "4j", 0.5, 0, 0.2548]], "relaxed_in": "r²SCAN", "starting_structure": "a calculated one from the Alexandria database"}, "ground_state": {"method": "r²SCAN", "program": "our DFT code", "energy_above_hull_meV_per_atom": 67, "magnetic_order": "none"}, "run_times": {"this_property": ["Our DFT code, r²SCAN single point with Bader charges (8 atoms, 540 k-points): 27 s on 4 vCPUs (AMD EPYC)."]}}